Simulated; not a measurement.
{"formula": "CsCO2F", "space_group": "P2_1/m", "property": "refractive index and optical absorption", "method": {"name": "r²SCAN by independent particles, moved to HSE06's gap, without excitons, local fields, phonons or spin–orbit coupling", "program": "dft", "known_error": "In our tests on 54 crystals with direct gaps over 1.2 eV, it missed the refractive index measured below the gap by 3% on average, while Abbe numbers were about a quarter too high, and absorption near the edge was often only half the measured."}, "notes": ["Local fields, which are strong in a molecule or a molecular ion, would lower the index most along its bonds, and can halve the birefringence, though they hardly changed a carbonate's.", "The onsets share the error of HSE06's gap. In our tests on 19 crystals other than halides to which it gave over 6 eV, HSE06 missed the measured gap, mostly an edge of absorption, by 0.65 eV on average, and was usually too narrow.", "The remaining notes are on the crystal's structure and ground state.", "The gap in r²SCAN is typically 20 to 30% too narrow, by our tests."], "structure": {"cell": {"a": 4.977, "b": 5.993, "c": 7.754, "beta": 109.97}, "sites": [["Cs", "2e", 0.0726, 0.25, 0.2742], ["C", "2e", 0.4915, 0.25, 0.7288], ["O", "4f", 0.3994, 0.061, 0.6909], ["F", "2e", 0.7948, 0.25, 0.8483]], "relaxed_in": "r²SCAN", "starting_structure": "a calculated one, made by putting other elements into a structure from the Materials Project or the Crystallography Open Database and relaxing it with the learned potential PET-OMat"}, "values": {"refractive_index_at_long_wavelengths": 1.45, "electronic_permittivity": 2.1, "refractive_index_at_589_nm": 1.46, "refractive_index_at_589_nm_by_polarisation": {"at 18° from c": 1.38, "at 38° from a": 1.46, "along b": 1.53}, "birefringence_at_long_wavelengths": 0.14, "birefringence_at_589_nm": 0.147, "abbe_number": 71, "onset_of_direct_absorption_at_1_per_μm_eV": 7.97, "onset_above_band_gap_eV": 1.13, "onset_of_direct_absorption_at_10_per_μm_eV": 8.61, "direct_absorption_at_589_nm_per_μm": 0, "efficiency_of_an_ideal_solar_cell_0.5_μm_thick_by_direct_absorption_percent": 0.0}, "ground_state": {"method": "r²SCAN", "program": "dft", "energy_above_hull_meV_per_atom": 2, "magnetic_order": "none"}, "notes_on_the_results": {"notes": ["Every transition is moved up by 1.14 eV, which makes the least direct gap 6.91 eV, as in HSE06. The band gap in HSE06 is 6.84 eV, and without phonons nothing is absorbed between the two.", "The transition across r²SCAN's least direct gap, at Γ, is weak: its Kane energy 2|p|²/m is 0.02 eV, as a mean over polarisations. The first transition at that point whose mean Kane energy is 1 eV or more lies 1.07 eV higher.", "Direct absorption that is under 1 per μm, but can still matter in a thick piece, begins at the least direct gap of 6.91 eV.", "Some polarisation reaches 1 per μm at 7.91 eV, and at 8.35 eV all of them do, a spread of 0.44 eV. The first polarisation lies nearly perpendicular to the bc plane and the last at 18° from c, 78° apart.", "Up to 14 eV, the mean ε₂, smoothed by 0.1 eV, has peaks of 3.7 at 9.1 eV and 1.5 at 11.0 eV."]}, "run_times": {"this_property": ["HSE06 single point with band energies (10 atoms, 24 k-points, bands at 4 k-points): 6 s on 16 vCPUs (AMD EPYC).", "r²SCAN single point with independent-particle optics (10 atoms, 72 k-points, 77 bands, k·p interpolation between the k-points): 29 s on 4 vCPUs (AMD EPYC).", "r²SCAN single point with independent-particle optics (10 atoms, 72 k-points, 1 k-point for the optics, 27 empty bands): 10 s on 4 vCPUs (AMD EPYC).", "Together these used 4.2 vCPU-minutes."]}}